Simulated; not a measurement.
{"formula": "Co3B7O13Cl", "space_group": "R3c", "property": "Bader charges", "method": {"name": "r²SCAN+U (U = 2.3 eV on Co), with Bader's analysis of the density", "program": "our DFT code", "known_error": "In our tests on over 100 crystals, our DFT code's and VASP's mean charges of an element differed by 0.01 e in the median, and by about 0.3 e at most, in perchlorates, where our DFT code's match a calculation with all the electrons."}, "notes": ["A Bader charge is not an oxidation state: in a salt it's usually smaller, and in an alloy it also counts how the atoms share the space.", "Our own script averages the atoms' charges, and gives any maximum of the density on a bond between two like atoms of a non-metal or metalloid to those atoms.", "The remaining notes are on the crystal's structure and ground state.", "In our tests on oxides, the gap in r²SCAN with a U missed measured ones by 0.5 eV on average, and was about as often too wide as too narrow.", "r²SCAN+U can choose the wrong magnetic order, or give one to a crystal that really has none."], "values": {"mean_charges_e": {"Co": 1.44, "B": 2.44, "O": -1.59, "Cl": -0.7}, "mean_basin_volumes_Å3": {"Co": 10.8, "B": 1.2, "O": 11.8, "Cl": 27.0}}, "structure": {"cell": {"a": 8.546, "c": 21.026}, "sites": [["Co", "18b", 0.0384, 0.5177, 0], ["B", "6a", 0, 0, 0.1085], ["B", "18b", 0.0037, 0.5017, 0.2564], ["B", "18b", 0.1019, 0.2043, 0.4783], ["O", "6a", 0, 0, 0.4956], ["O", "18b", 0.0002, 0.1601, 0.6115], ["O", "18b", 0.0229, 0.2212, 0.9191], ["O", "18b", 0.0259, 0.4377, 0.6949], ["O", "18b", 0.0709, 0.3759, 0.1372], ["Cl", "6a", 0, 0, 0.2736]], "relaxed_in": "r²SCAN+U (U = 2.3 eV on Co)", "starting_structure": "a calculated one from the Materials Project"}, "ground_state": {"method": "r²SCAN+U", "program": "our DFT code", "energy_above_hull_meV_per_atom": 0, "magnetic_order": "antiferromagnetic"}, "run_times": {"this_property": ["Our DFT code, r²SCAN+U single point with Bader charges (48 atoms, 108 k-points, spin-polarised): 5.2 min on 16 vCPUs (AMD EPYC)."]}}